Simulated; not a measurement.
{"formula": "YTaO4", "space_group": "P2/c", "property": "relaxed structure and ground state", "method": {"name": "r²SCAN+D4", "program": "dft", "in_general": "The crystal is relaxed with density functional theory in a plane-wave PAW code, using r²SCAN+D4, with spin. That is r²SCAN, a meta-GGA functional, with the D4 correction for dispersion forces. DFT starts from a learned potential's guess (PET-MAD or PET-OMat) where that lies near the starting structure, and from the starting structure too where the guess goes far. A few collinear magnetic orders are tried wherever a moment survives, and the relaxation keeps the starting symmetry unless such an order lowers it. All this is at 0 K, for perfectly ordered crystals, without zero-point energy, spin–orbit coupling or a Hubbard U. D4 adds an attraction between pairs of atoms, whose strength goes by their elements, their numbers of neighbours and their estimated charges, and a term for triples. For many elements the pairs' strength can change abruptly with the number of neighbours, which put steps of up to 40 meV per atom in the energies of their measured crystals as we scaled the cells. Such steps turned up with Be, Na, Mg, K, Ca, Cr, Mn, Fe, Co, Ni, Rb, Sr, Tc, Ru, Pd, In, Sn, Cs, Ba, Eu, Re, Os, Tl and Pb, though seldom with some of them. Smaller ones, of up to about 7 meV per atom, also turned up with some of the other elements, most often Mo and W."}, "values": {"volume_Å3_per_atom": 12.18, "density_g_per_cm3": 7.58, "formation_energy_eV_per_atom": -3.611, "band_gap_eV": 4.59, "least_direct_gap_eV": 4.99, "magnetic_order": "none"}, "structure": {"cell": {"a": 5.107, "b": 5.44, "c": 5.296, "beta": 96.43}, "sites": [["Y", "2e", 0, 0.2344, 0.25], ["Ta", "2f", 0.5, 0.6956, 0.25], ["O", "4g", 0.2515, 0.0826, 0.5986], ["O", "4g", 0.2677, 0.4375, 0.9914]], "relaxed_in": "r²SCAN+D4", "starting_structure": "a measured one from the Crystallography Open Database", "before_relaxation": {"space_group": "P2/c", "cell": {"a": 5.111, "b": 5.451, "c": 5.298, "beta": 96.45}, "sites": [["Y", "2e", 0, 0.2342, 0.25], ["Ta", "2f", 0.5, 0.6944, 0.25], ["O", "4g", 0.252, 0.084, 0.602], ["O", "4g", 0.268, 0.434, 0.989]]}}, "measured": ["Measured at an unlisted temperature: a = 5.111 Å, b = 5.451 Å, c = 5.298 Å and β = 96.45° (Brixner and Chen, Journal of the Electrochemical Society 130, 2435, 1983; COD 1535553). The relaxed volume is 0.3% smaller. In the measured cell, the relaxed fractional coordinates put every atom within 0.03 Å of its measured place."], "notes_on_the_results": {"notes": ["Relaxed YTaO₄: space group P2/c, 12 atoms in the primitive cell, 12.18 Å³ per atom, 7.58 g/cm³", "Neighbours: Y has 8 O at 2.28 to 2.51 Å. Ta has 6 O (2 at 1.87, 2 at 1.98 and 2 at 2.21 Å). O1 has 1 Ta at 1.87 Å and 2 Y at 2.28 and 2.34 Å. O2 has 2 Ta at 1.98 and 2.21 Å and 2 Y at 2.32 and 2.51 Å. The shortest Ta–Ta distance is 3.40 Å, Y–Ta 3.49 Å and Y–Y 3.68 Å.", "Formation energy: −3.611 eV per atom, from hcp Y (space group P6_3/mmc, ferromagnetic in r²SCAN+D4, unlike the real metal; the moments lower it by about 40 meV per atom), bcc Ta (space group Im-3m) and O₂ molecules.", "Magnetism: no moments survive from a start with parallel spins.", "Band gap (r²SCAN+D4): 4.59 eV, indirect, from Γ to a point near k = (0.34, 0.5, 0.35). The least direct gap is 4.99 eV, at a point near k = (0.27, 0.31, 0.3). Here k is in the reciprocal axes of the conventional cell."]}, "run_times": {"this_calculation": ["r²SCAN+D4 single point, 2 runs (12 atoms): 10 s (72 k-points, spin-polarised) and 21 s (280 k-points) on 4 vCPUs.", "r²SCAN+D4 relaxation (12 atoms, 72 k-points, 6 steps): 23 s on 4 vCPUs (AMD EPYC).", "r²SCAN+D4 single point with band energies (12 atoms, 72 k-points, bands at 148 k-points): 5 s on 16 vCPUs (AMD EPYC).", "r²SCAN+D4 single point with band energies, 2 runs (12 atoms, 72 k-points): 11 s (bands at 44 k-points) and 11 s (bands at 39 k-points) on 4 vCPUs (AMD EPYC).", "Together these used 6.4 vCPU-minutes."]}}